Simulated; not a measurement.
{"formula": "LaAg2Cl5", "space_group": "C2/c", "property": "band gap", "method": {"name": "HSE06, without phonons or spin–orbit coupling, but for the values that name the coupling", "program": "dft"}, "notes": ["Coordinates of k are in the reciprocal axes of the conventional cell."], "values": {"band_gap_eV": 4.19, "gap_type": "indirect", "valence_top_at": "zone-boundary point k = (1, 0, 0)", "conduction_bottom_at": "Γ", "least_direct_gap_eV": 4.31, "least_direct_gap_at": "Γ", "band_gap_with_spin_orbit_eV": 4.17}, "structure": {"cell": {"a": 12.919, "b": 7.037, "c": 10.064, "beta": 111.43}, "sites": [["Ag", "8f", 0.1168, 0.467, 0.191], ["La", "4a", 0, 0, 0], ["Cl", "4e", 0, 0.8155, 0.25], ["Cl", "8f", 0.0938, 0.3361, 0.4452], ["Cl", "8f", 0.2078, 0.1504, 0.1457]], "relaxed_in": "r²SCAN+rVV10", "starting_structure": "a calculated one from the Alexandria database"}, "ground_state": {"method": "r²SCAN+rVV10", "program": "dft", "energy_above_hull_meV_per_atom": 97, "band_gap_eV": 3.19, "magnetic_order": "none"}, "notes_on_the_results": {"notes": ["The gap with spin–orbit coupling is HSE06's, less the 0.02 eV that the coupling takes from the gap in r²SCAN on this structure."], "on_the_method": {"known_error": "In our tests on ten ionic halides to which it gave 4 to 6 eV, HSE06 was 1.1 to 2.6 eV narrower than the measured band gap."}}, "run_times": {"this_property": ["HSE06 single point with band energies (16 atoms, 15 k-points, bands at 5 k-points): 22 s on 16 vCPUs (Intel Xeon).", "r²SCAN single point (16 atoms, 30 k-points): 17 s on 4 vCPUs (Intel Xeon).", "r²SCAN single point (16 atoms, 98 k-points): 12 s on 16 vCPUs (Intel Xeon).", "r²SCAN single point with band energies (16 atoms, 30 k-points, bands at 73 k-points): 8 s on 16 vCPUs (AMD EPYC).", "r²SCAN single point with band energies (16 atoms, 30 k-points, bands at 10 k-points): 24 s on 4 vCPUs (Intel Xeon).", "r²SCAN+SOC single point with band energies (16 atoms, 30 k-points, with a search for the band edges over many further k-points): 13 s on 16 vCPUs (AMD EPYC).", "Together these used 17 vCPU-minutes.", "Of these, the runs added for a study of the band edges with spin–orbit coupling (methods run: r²SCAN, r²SCAN+SOC) used 12 vCPU-minutes.", "A calculation may also rest on runs that weren't added for it."]}}